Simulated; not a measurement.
{"material": "CaPdAl", "space_group": "Pbcm (57)", "method": "Plane-wave PAW DFT in our DFT code, on a perfect, fully ordered crystal, which may really be disordered, or stable only at another pressure or temperature. The main method, r²SCAN, relaxed it at 0 K within its space group, and searched its primitive cell for a lower electronic or magnetic state. Its Fermi surface is in r²SCAN, PBEsol, LAK (the meta-GGA of Lebeda, Aschebrock and Kümmel), HSE06 and r²SCAN with spin–orbit coupling, all from that structure and any moments, with no further search. Spin–orbit coupling is left out unless it's named. The interpolated bands were cut into sheets at a row of energies, for a thermal mean at 295 K, and Chambers's formula was summed over the electrons' semiclassical orbits on them, without magnetic breakdown. Except in any section on phonons, the scattering isn't calculated. Every state is assumed to have either the same mean free path λ or the same relaxation time, whose size then cancels from the weak-field Hall coefficient. In PBEsol, LAK, HSE06 and r²SCAN with spin–orbit coupling the sheets are the program's coarser ones, since the run with the usual ones failed. The Hall tensors for assumed scattering in PBEsol, LAK, HSE06 and r²SCAN with spin–orbit coupling, at 295 K, and any bands' parts of them, come instead from further runs, in which our own code summed the weak-field limit of Chambers's formula over the sheets' triangles, with no orbits. Those sheets were cut at the usual accuracy, though in PBEsol, LAK, HSE06 and r²SCAN with spin–orbit coupling without the program's optional refinement.", "definitions": "The Hall tensor R is that of E = (R B) × J, and is negative for electrons. Its mean is a third of its trace. The Hall density is 1/|eR|, from that mean, and counts the carriers only for a single round pocket. ρλ is the resistivity times an equal path, and its mean is that of the mean conductivity. The Hall mobility is the size of the mean R over the mean resistivity, so in an anisotropic metal it mixes directions. It's left out where the anisotropy is extreme, or puts it above the mobility for every choice of axes. The ballistic conductance is per area of the named plane. x lies along a, y in the plane of a and b, and z at right angles to both.", "tests": "Our tests, as shares of a Hall tensor's largest component (or of 0.5e-10 m³/C, if that is more), for assumed scattering: in the main method, finer meshes and sheets moved about 4,000 metals' tensors at 0 K by a median 0.3%, about one in 100 by over 10%, and the worst by 56%. Our own sum over the triangles stands in for the orbits where the usual sheets failed, where ρλ differs over tenfold between directions, or where the tensors at 0 and 295 K lie very far apart. In PBEsol, VASP with BoltzTraP2 repeated 131 cells of up to 8 atoms within a median 2.5% for equal paths and 5% for equal times, though a tenth were over about 20% off, and the worst 73%. The finer settings moved the mean transverse magnetoresistance at 100 T nm by a median 0.3% of itself and up to 20%, where it's over 0.001%. HSE06's k-mesh is twice as coarse as the others', and neither it nor the phonons' meshes were tested.", "lab_check": "Our Hall coefficients missed their lab check, which was fixed beforehand for equal paths. In 15 nonmagnetic compounds at room temperature, two of them silicides and none an aluminide, the main method's differed from the measured ones by a median 59%, with one sign wrong, and 5 of 14 elements' signs were wrong too. For equal times the compounds' differed by 57%, with no sign wrong. With the phonons' own scattering they differed by 39%, with no sign wrong, in the 14 that gave a value. Most of the measurements are of films or were read off figures, and three doubtful ones were left out. Other studies of three of our worst misses, which we looked for only afterwards, differ from those used by up to tenfold and lie nearer to ours, so these figures may overstate our errors up to twofold.", "doubts": ["Some of these results are doubtful; see the notes after them."], "with_the_phonons'_scattering": "Its phonons weren't calculated, so its stability is unchecked too.", "Hall_coefficient_at_295_K_for_assumed_scattering_1e-10_m3_C": {"r²SCAN": {"equal_mean_free_paths": {"field along a": 0.435, "field along b": -7.92, "field along c": -8.61, "mean": -5.36}, "equal_relaxation_times": {"field along a": 0.065, "field along b": -6.57, "field along c": -7.83, "mean": -4.78}}, "PBEsol": {"equal_mean_free_paths": {"field along a": 0.916, "field along b": -7.01, "field along c": -6.82, "mean": -4.3}, "equal_relaxation_times": {"field along a": -0.058, "field along b": -6.64, "field along c": -6.81, "mean": -4.5}}, "LAK": {"equal_mean_free_paths": {"field along a": 0.458, "field along b": -8.56, "field along c": -9.47, "mean": -5.86}, "equal_relaxation_times": {"field along a": 0.341, "field along b": -6.58, "field along c": -7.96, "mean": -4.73}}, "HSE06": {"equal_mean_free_paths": {"field along a": 0.334, "field along b": -8.32, "field along c": -10.5, "mean": -6.15}, "equal_relaxation_times": {"field along a": 0.104, "field along b": -6.86, "field along c": -8.22, "mean": -4.99}}, "r²SCAN with spin–orbit coupling": {"equal_mean_free_paths": {"field along a": 0.388, "field along b": -7.82, "field along c": -9.16, "mean": -5.53}, "equal_relaxation_times": {"field along a": 0.093, "field along b": -6.45, "field along c": -8.05, "mean": -4.8}}}, "its_mean_for_equal_paths": {"sign": "All 5 methods with a value have it negative, though they share that assumption.", "range_across_methods_1e-10_m3_C": 1.85, "as_percent_of_their_mean_size": 34.0}, "from_that_mean": {"r²SCAN": {"sign": "as of electrons", "Hall_density_1e22_per_cm3": 1.16, "Hall_density_per_atom": 0.243, "Hall_mobility_for_each_nm_of_path_cm2_V_s": 2.57}, "PBEsol": {"sign": "as of electrons", "Hall_density_1e22_per_cm3": 1.45, "Hall_density_per_atom": 0.303, "Hall_mobility_for_each_nm_of_path_cm2_V_s": 2.21}, "LAK": {"sign": "as of electrons", "Hall_density_1e22_per_cm3": 1.07, "Hall_density_per_atom": 0.222, "Hall_mobility_for_each_nm_of_path_cm2_V_s": 2.72}, "HSE06": {"sign": "as of electrons", "Hall_density_1e22_per_cm3": 1.01, "Hall_density_per_atom": 0.212, "Hall_mobility_for_each_nm_of_path_cm2_V_s": 2.88}, "r²SCAN with spin–orbit coupling": {"sign": "as of electrons", "Hall_density_1e22_per_cm3": 1.13, "Hall_density_per_atom": 0.236, "Hall_mobility_for_each_nm_of_path_cm2_V_s": 2.62}}, "by_band_in_r²SCAN_for_equal_paths": {"about": "The bands near the Fermi level, upwards in energy, but for those with next to no part. Two that a screw axis sticks together on a face of the zone count as one.", "bands": [{"percent_of_the_conductivity": 54.4, "part_of_the_mean_Hall_coefficient_1e-10_m3_C": 4.68}, {"percent_of_the_conductivity": 45.6, "part_of_the_mean_Hall_coefficient_1e-10_m3_C": -10.0}]}, "magnetoresistance": {"about": "The rise of the resistivity in a field, in % and to no finer than 0.001, for equal paths. It depends only on the field times the path. A mean is over fields and currents along x, y and z. These values have no lab check.", "transverse_mean": {"r²SCAN": {"100 T nm": 1.9, "1000 T nm": 53.0}, "PBEsol": {"100 T nm": 2.1, "1000 T nm": 54.0}, "LAK": {"100 T nm": 1.8, "1000 T nm": 52.0}, "HSE06": {"100 T nm": 1.8, "1000 T nm": 51.0}, "r²SCAN with spin–orbit coupling": {"100 T nm": 2.8, "1000 T nm": 66.0}}, "longitudinal_mean": {"r²SCAN": {"100 T nm": 0.63, "1000 T nm": 12.0}, "PBEsol": {"100 T nm": 0.71, "1000 T nm": 14.0}, "LAK": {"100 T nm": 0.55, "1000 T nm": 11.0}, "HSE06": {"100 T nm": 0.55, "1000 T nm": 11.0}, "r²SCAN with spin–orbit coupling": {"100 T nm": 0.59, "1000 T nm": 10.0}}, "in_r²SCAN_at_100_T_nm": {"field along x": {"current along x": 0.99, "current along y": 2.1, "current along z": 2.7}, "field along y": {"current along x": 2.1, "current along y": 0.34, "current along z": 1.7}, "field along z": {"current along x": 1.9, "current along y": 0.94, "current along z": 0.54}}}, "Fermi_surface": {"r²SCAN": {"rho_lambda_1e-16_ohm_m2": {"along a": 44.0, "along b": 13.6, "along c": 21.0, "mean": 20.9}, "mean_speed_1e5_m_s": 6.14, "ballistic_conductance_1e15_S_m2": {"(001)": 0.365, "(100)": 0.207, "(010)": 0.467, "(110)": 0.341, "(101)": 0.298, "(011)": 0.393, "(111)": 0.343}}, "PBEsol": {"rho_lambda_1e-16_ohm_m2": {"along a": 37.5, "along b": 12.7, "along c": 20.3, "mean": 19.4}, "mean_speed_1e5_m_s": 5.7, "ballistic_conductance_1e15_S_m2": {"(001)": 0.382, "(100)": 0.234, "(010)": 0.499, "(110)": 0.371, "(101)": 0.32, "(011)": 0.415, "(111)": 0.368}}, "LAK": {"rho_lambda_1e-16_ohm_m2": {"along a": 44.9, "along b": 14.4, "along c": 21.1, "mean": 21.5}, "mean_speed_1e5_m_s": 6.22, "ballistic_conductance_1e15_S_m2": {"(001)": 0.358, "(100)": 0.201, "(010)": 0.444, "(110)": 0.328, "(101)": 0.293, "(011)": 0.383, "(111)": 0.335}}, "HSE06": {"rho_lambda_1e-16_ohm_m2": {"along a": 41.2, "along b": 14.5, "along c": 21.3, "mean": 21.4}, "mean_speed_1e5_m_s": 6.99, "ballistic_conductance_1e15_S_m2": {"(001)": 0.357, "(100)": 0.212, "(010)": 0.442, "(110)": 0.333, "(101)": 0.297, "(011)": 0.382, "(111)": 0.338}}, "r²SCAN with spin–orbit coupling": {"rho_lambda_1e-16_ohm_m2": {"along a": 44.1, "along b": 13.9, "along c": 21.2, "mean": 21.1}, "mean_speed_1e5_m_s": 6.04, "ballistic_conductance_1e15_S_m2": {"(001)": 0.36, "(100)": 0.205, "(010)": 0.457, "(110)": 0.336, "(101)": 0.296, "(011)": 0.388, "(111)": 0.339}}}, "at_0_K": {"Hall_coefficient_1e-10_m3_C": {"r²SCAN": {"equal_mean_free_paths": {"field along a": -0.216, "field along b": -8.31, "field along c": -8.73, "mean": -5.75}, "equal_relaxation_times": {"field along a": -0.038, "field along b": -6.77, "field along c": -8.11, "mean": -4.97}}}, "largest_change_of_a_component_with_finer_meshes_and_sheets_in_r²SCAN": {"equal_mean_free_paths": {"1e-10_m3_C": 0.009, "percent_of_the_largest_component": 0.1}, "equal_relaxation_times": {"1e-10_m3_C": 0.011, "percent_of_the_largest_component": 0.1}}}, "copper_calculated_likewise": {"Hall_coefficient_at_295_K_1e-10_m3_C": {"with_the_phonons'_scattering": {"r²SCAN": -0.399, "PBEsol": -0.389, "RPBE": -0.477}, "equal_mean_free_paths": {"r²SCAN": -0.357, "PBEsol": -0.358, "LAK": -0.35, "HSE06": -0.375}, "equal_relaxation_times": {"r²SCAN": -0.452, "PBEsol": -0.453, "LAK": -0.444, "HSE06": -0.472}}, "transverse_magnetoresistance_at_100_T_nm_percent": {"r²SCAN": 0.027, "PBEsol": 0.027, "LAK": 0.027, "HSE06": 0.028}}, "structure_in_r²SCAN": {"conventional_cell": {"lengths_A": [5.7092, 7.8658, 5.5743], "angles_deg": [90.0, 90.0, 90.0]}, "primitive_vectors_A": [[5.7092, 0.0, 0.0], [0.0, 7.8658, 0.0], [0.0, 0.0, 5.5743]], "fractional_sites": [["Ca", 0.1368, 0.0992, 0.25], ["Ca", 0.8632, 0.9008, 0.75], ["Ca", 0.8632, 0.5992, 0.25], ["Ca", 0.1368, 0.4008, 0.75], ["Pd", 0.3726, 0.4762, 0.25], ["Pd", 0.6274, 0.5238, 0.75], ["Pd", 0.6274, 0.9762, 0.25], ["Pd", 0.3726, 0.0238, 0.75], ["Al", 0.6036, 0.25, 0.0], ["Al", 0.3964, 0.75, 0.5], ["Al", 0.3964, 0.75, 0.0], ["Al", 0.6036, 0.25, 0.5]]}, "notes_on_the_results": {"doubts": ["In r²SCAN its ρλ differs 3.2-fold between directions, so a polycrystal's Hall coefficient can lie far from this mean."]}, "run_times": ["r²SCAN relaxation of the crystal, with a search for lower electronic states, in our DFT code (12 atoms): 138 s on 32 vCPUs (AMD EPYC).", "r²SCAN Fermi sheets at 295 K, with their orbits in a magnetic field, in our DFT code (12 atoms): 248 s on 16 vCPUs (Intel Xeon).", "r²SCAN Fermi sheets at 0 K, with their orbits in a magnetic field, in our DFT code, 2 runs (12 atoms): 56 to 79 s each on 16 vCPUs (Intel Xeon).", "PBEsol Fermi sheets at 295 K, with their orbits in a magnetic field, in our DFT code, in which at least one calculation stopped for want of memory: 125 s on 16 vCPUs (Intel Xeon).", "PBEsol Fermi sheets at 295 K, with their orbits in a magnetic field, in our DFT code (12 atoms): 65 s on 16 vCPUs (Intel Xeon).", "LAK Fermi sheets at 295 K, with their orbits in a magnetic field, in our DFT code, in which at least one calculation stopped for want of memory: 264 s on 16 vCPUs (Intel Xeon).", "LAK Fermi sheets at 295 K, with their orbits in a magnetic field, in our DFT code (12 atoms): 54 s on 16 vCPUs (Intel Xeon).", "HSE06 Fermi sheets at 295 K, with their orbits in a magnetic field, in our DFT code, in which at least one calculation stopped for want of memory: 389 s on 16 vCPUs (Intel Xeon).", "HSE06 Fermi sheets at 295 K, with their orbits in a magnetic field, in our DFT code (12 atoms): 46 s on 16 vCPUs (Intel Xeon).", "r²SCAN with spin–orbit coupling Fermi sheets at 295 K, with their orbits in a magnetic field, in our DFT code, in which at least one calculation stopped for want of memory: 353 s on 16 vCPUs (AMD EPYC).", "r²SCAN with spin–orbit coupling Fermi sheets at 295 K, with their orbits in a magnetic field, in our DFT code (12 atoms): 178 s on 16 vCPUs (Intel Xeon).", "PBEsol Fermi sheets at 295 K, for the sum over their triangles, in our DFT code (12 atoms): 71 s on 16 vCPUs (AMD EPYC).", "LAK Fermi sheets at 295 K, for the sum over their triangles, in our DFT code (12 atoms): 56 s on 16 vCPUs (AMD EPYC).", "HSE06 Fermi sheets at 295 K, for the sum over their triangles, in our DFT code (12 atoms): 135 s on 16 vCPUs (Intel Xeon).", "r²SCAN with spin–orbit coupling Fermi sheets at 295 K, for the sum over their triangles, in our DFT code (12 atoms): 196 s on 16 vCPUs (Intel Xeon)."]}